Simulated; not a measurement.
{"property": "hyperfine couplings of a paramagnetic defect, as ESR and ENDOR would see them", "host": "α-Al₂O₃", "formula": "Al2O3", "defect": "Cd on a site of Al", "symbol": "Cd_Al", "charge": 0, "spin_S": "1/2", "method": "Every coupling is calculated by DFT, and not measured, in the plane-wave PAW program VASP 6.6.1 (a patched build), with the tensors as in Szász, Hornos, Marsman and Gali (Phys. Rev. B 88, 075202). Each is under its method's name: the screened hybrid HSE06; DD-PBE0, an unscreened hybrid with a share of 1/ε∞ = 0.322 of exact exchange (with ε∞ from r²SCAN in our DFT code); the meta-GGA r²SCAN; or the GGA PBEsol. With less exact exchange a trapped carrier tends to spread further. The cell has 190 sites, on r²SCAN's lattice from our DFT code, with the Γ point alone, a cutoff of 400 eV and the PAW files Al_GW, Cd_GW and O. The starting structure and the spin came from an earlier search over sites, shapes and spins, in r²SCAN and HSE06 in our DFT code. HSE06 relaxed it at that spin, aiming at forces under 0.05 eV/Å. Each method was then made self-consistent at that one structure and spin, from HSE06's orbitals. The contact term includes VASP's perturbative term for the core's polarisation at O, which VASP finds with a GGA's potential in every method. It leaves out the frozen core's polarisation at Al and Cd. The calculation is scalar-relativistic, with no spin–orbit coupling, and so has no g shift and no orbital term. It has no vibrations either. Nuclear spins, moments and abundances are from EasySpin's table, after Stone (IAEA INDC(NDS)-0658 and 0650).", "lab_check": "For nuclei other than transition-metal guests' own, the method passed its check against 73 measured couplings of 45 centres: HSE06's median error in a coupling's size was 7%, with 65 within 30%. DD-PBE0's was 7%, r²SCAN's 10% and PBEsol's 19%. HSE06's median error in 16 measured quadrupole couplings' sizes was 8%, and 58 of 71 centres had the point group of their source's model. Signs weren't checked, and many of the measured values were read from abstracts or from others' tables. Another 8 measured centres have no finished calculation.", "known_error": "In tests in HSE06 on a few centres, the largest coupling of the atom with the most spin changed by up to 7% in a cell twice as large (5 centres, in SiC, AlN, Si₃N₄ and HfO₂), by up to 3% with a higher cutoff and finer grids (9 centres), and by under 1% when relaxed further (10). In the first two of those tests, weaker couplings changed by up to 11% and 6%. All of those were at the Γ point. For five more centres in smaller cells of InGaZnO₄, In₂O₃ and ZnO, three of them at a mean-value point, the higher cutoff and finer grids changed none by over 4%. In narrower gaps the spin reaches further, and the errors are larger: for Se⁺ in Si, in PBEsol, 512 sites on a mesh changed the nearest Si's coupling by about 20%, and a weaker one by over a factor of two. Each PAW file was tested on a few small radicals or free ions, against all-electron X2C in PySCF in the same functional, with the coupling's operator by our own code. Each isotope below has VASP's error in a for the worst test with s-like spin, and for the worst with pure p or d spin, whose a comes from polarisation alone, where there was such a test. Those errors are percentages of the all-electron HSE06 value, and a positive one lies on the side away from zero. With p or d spin, much of r²SCAN's and PBEsol's difference from HSE06 in a is this error in the core's treatment, so b and the atoms' spins compare the functionals more fairly. The field gradients weren't tested in that way. Quadrupole couplings of B, Zn, Ga, Ge and In may be somewhat off. Searching 47 defects again, with three times the random moves, found a state that was over 0.1 eV lower at 5 of their 154 stable charges (3%), all in oxides.", "definitions": "Couplings are for H = S·A·I, with the state's whole spin S, and include the sign of the isotope's magnetic moment. The isotropic part a is the contact term. The axial part b is half of the dipolar principal value of largest size, so an axial tensor has a + 2b along its axis and a − b across it. At g = 2, 28.0 MHz splits a line by 1 mT. Vzz is the electric field gradient's principal value of largest size, and η is |Vxx − Vyy|/|Vzz|. In the methods other than HSE06, b and Vzz are from the principal values whose axes lie nearest to HSE06's. An atom's spin is the net spin, in electrons, of all the space that is nearer to it than to any other atom, so a vacancy's is shared among its neighbours. The parts by angular momentum are those within its PAW sphere, which misses much of a diffuse orbital and can take in some of a neighbour's. Places are in Å from the defect's middle. They and the axes are in the Cartesian frame of the primitive cell below. A small v is a vacancy.", "notes": ["The a of Cd is rough here, as it leaves out the core's polarisation. VASP's term for that is 15% of it in HSE06, 14% of it in DD-PBE0, 20% of it in r²SCAN and 30% of it in PBEsol.", "The quadrupole coupling of Al may be somewhat too small, through its PAW file."], "structure_in_HSE06": {"in_words": "One Cd lies on a 6-fold site of Al, with 6 O at 2.03 to 2.23 Å.", "atoms_as_element_x_y_z_spin": ["Cd 0.00 0.00 0.00 0.14", "O 1.89 -0.11 0.74 0.22", "O -1.05 -1.60 0.75 0.06", "O -0.83 1.73 0.74 0.05", "O -1.52 -0.05 -1.55 0.30", "O 0.83 -1.31 -1.60 0.05", "O 0.74 1.37 -1.60 0.06"]}, "spin_on_all_atoms_by_element": {"HSE06": {"Al": -0.02, "Cd": 0.14, "O": 0.88}, "DD-PBE0": {"Al": -0.02, "Cd": 0.14, "O": 0.88}, "r²SCAN": {"Al": -0.01, "Cd": 0.13, "O": 0.88}, "PBEsol": {"Al": 0.0, "Cd": 0.13, "O": 0.87}}, "isotopes": {"¹¹¹Cd": {"I": "1/2", "γ/2π_MHz/T": -9.069, "natural_abundance_percent": 12.8, "tests_on_radicals": {"with s-like spin": {"all_electron_a_in_HSE06_MHz": -3658, "VASP's_error_percent": {"HSE06": -2, "r²SCAN": -4, "PBEsol": 2}}, "VASP's_error_in_b_in_HSE06_percent": 3}}, "¹⁷O": {"I": "5/2", "γ/2π_MHz/T": -5.774, "Q_barn": -0.0256, "natural_abundance_percent": 0.038, "tests_on_radicals": {"with s-like spin": {"all_electron_a_in_HSE06_MHz": -275, "VASP's_error_percent": {"HSE06": 3, "r²SCAN": 15, "PBEsol": 6}}, "with pure p spin": {"all_electron_a_in_HSE06_MHz": -58.8, "VASP's_error_percent": {"HSE06": 5, "r²SCAN": 69, "PBEsol": 19}}, "VASP's_error_in_b_in_HSE06_percent": 2}}, "²⁷Al": {"I": "5/2", "γ/2π_MHz/T": 11.103, "Q_barn": 0.1466, "natural_abundance_percent": 100.0, "tests_on_radicals": {"with s-like spin": {"all_electron_a_in_HSE06_MHz": 640, "VASP's_error_percent": {"HSE06": -1, "r²SCAN": -5, "PBEsol": 0}}, "with pure p spin": {"all_electron_a_in_HSE06_MHz": -118, "VASP's_error_percent": {"HSE06": 4, "r²SCAN": 11, "PBEsol": -4}}, "VASP's_error_in_b_in_HSE06_percent": 0}}}, "about_the_shells": "No symmetry was imposed on the runs. The approximate point group has those of the crystal's operations that keep the nearby atoms within 0.07 Å (0.2 Å in a flexible network, if its bonds match), and the main spins and their couplings within 15%, in HSE06 or on a mesh if one was run. Spins and tensors are averaged over it, since the supercell and its k-point often have less symmetry than the defect. Where they split like nuclei by more than that, the group found is too low. A shell is the nuclei of one element that lie about as far from the defect's middle and whose principal values match within about 5% of the largest, by symmetry or by chance. Its values are their mean, and its place, neighbours and axis are those of one of them. Only the defect's own atoms, those with the most spin and the most strongly coupled are given, and none that lies nearly as close to the defect's image in the next cell. The values are for one frozen structure, whose spin can be gathered on fewer atoms than ESR finds. A real centre that hops or tunnels between like distortions shows their average, and one on another of the host's sites may differ.", "approximate_point_group": "C1", "shells": [{"nucleus": "¹¹¹Cd", "count": 1, "role": "the defect's own", "place_Å": "0.00 0.00 0.00", "from_the_nearest_atom_with_the_most_spin_Å": 2.18, "neighbours": "6 O at 2.03 to 2.23 Å", "spin_on_each_atom": {"HSE06": 0.135, "DD-PBE0": 0.137, "r²SCAN": 0.134, "PBEsol": 0.133}, "spin_in_its_sphere_in_HSE06": {"s": -0.018, "p": -0.018, "d": 0.162, "f": 0.001}, "isotropic_a_MHz": {"HSE06": 433, "DD-PBE0": 480, "r²SCAN": 309, "PBEsol": 193}, "axial_b_MHz": {"HSE06": -67.0, "DD-PBE0": -67.6, "r²SCAN": -65.1, "PBEsol": -54.9}, "principal_values_in_HSE06_MHz": [513, 486, 299], "axis_of_b_in_HSE06": "0.84 -0.04 0.54"}, {"nucleus": "¹⁷O", "count": 1, "role": "the one with the most spin in HSE06", "place_Å": "-1.52 -0.05 -1.55", "neighbours": "3 Al at 1.87 to 2.01 Å and 1 Cd at 2.18 Å", "spin_on_each_atom": {"HSE06": 0.299, "DD-PBE0": 0.325, "r²SCAN": 0.254, "PBEsol": 0.22}, "spin_in_its_sphere_in_HSE06": {"s": 0.007, "p": 0.262}, "isotropic_a_MHz": {"HSE06": -40.7, "DD-PBE0": -45.4, "r²SCAN": -48.0, "PBEsol": -23.5}, "core's_part_of_a_in_HSE06_MHz": 42.5, "axial_b_MHz": {"HSE06": -50.3, "DD-PBE0": -55.0, "r²SCAN": -42.4, "PBEsol": -35.5}, "principal_values_in_HSE06_MHz": [-141, 9.67, 9.5], "axis_of_b_in_HSE06": "0.59 0.25 0.77", "quadrupole_coupling_eQVzz/h_MHz": {"HSE06": -4.85, "DD-PBE0": -5.42, "r²SCAN": -3.81, "PBEsol": -3.19}, "η_in_HSE06": 0.59}, {"nucleus": "¹⁷O", "count": 1, "place_Å": "1.89 -0.11 0.74", "from_the_nearest_atom_with_the_most_spin_Å": 4.11, "neighbours": "3 Al at 1.83 to 1.97 Å and 1 Cd at 2.03 Å", "spin_on_each_atom": {"HSE06": 0.221, "DD-PBE0": 0.221, "r²SCAN": 0.209, "PBEsol": 0.181}, "spin_in_its_sphere_in_HSE06": {"s": 0.005, "p": 0.197}, "isotropic_a_MHz": {"HSE06": -28.9, "DD-PBE0": -32.1, "r²SCAN": -37.7, "PBEsol": -17.0}, "core's_part_of_a_in_HSE06_MHz": 32.2, "axial_b_MHz": {"HSE06": -38.3, "DD-PBE0": -38.6, "r²SCAN": -36.0, "PBEsol": -30.1}, "principal_values_in_HSE06_MHz": [-106, 9.49, 9.37], "axis_of_b_in_HSE06": "0.99 -0.09 0.10", "quadrupole_coupling_eQVzz/h_MHz": {"HSE06": -4.46, "DD-PBE0": -4.48, "r²SCAN": -4.09, "PBEsol": -3.66}, "η_in_HSE06": 0.62}, {"nucleus": "¹⁷O", "count": 1, "place_Å": "0.74 1.37 -1.60", "from_the_nearest_atom_with_the_most_spin_Å": 2.67, "neighbours": "3 Al at 1.83 to 1.95 Å and 1 Cd at 2.23 Å", "spin_on_each_atom": {"HSE06": 0.063, "DD-PBE0": 0.061, "r²SCAN": 0.065, "PBEsol": 0.074}, "spin_in_its_sphere_in_HSE06": {"s": 0.001, "p": 0.057}, "isotropic_a_MHz": {"HSE06": -7.24, "DD-PBE0": -8.34, "r²SCAN": -8.82, "PBEsol": -5.42}, "core's_part_of_a_in_HSE06_MHz": 9.3, "axial_b_MHz": {"HSE06": -11.4, "DD-PBE0": -11.2, "r²SCAN": -11.3, "PBEsol": -12.1}, "principal_values_in_HSE06_MHz": [-30.0, 4.14, 4.1], "axis_of_b_in_HSE06": "-0.20 -0.68 0.70", "quadrupole_coupling_eQVzz/h_MHz": {"HSE06": 2.43, "DD-PBE0": 2.49, "r²SCAN": 2.18, "PBEsol": 2.08}, "η_in_HSE06": 0.47}, {"nucleus": "¹⁷O", "count": 1, "place_Å": "-1.05 -1.60 0.75", "from_the_nearest_atom_with_the_most_spin_Å": 2.81, "neighbours": "3 Al at 1.81 to 1.92 Å and 1 Cd at 2.05 Å", "spin_on_each_atom": {"HSE06": 0.06, "DD-PBE0": 0.059, "r²SCAN": 0.06, "PBEsol": 0.064}, "spin_in_its_sphere_in_HSE06": {"s": 0.001, "p": 0.055}, "isotropic_a_MHz": {"HSE06": -6.44, "DD-PBE0": -7.78, "r²SCAN": -7.76, "PBEsol": -4.08}, "core's_part_of_a_in_HSE06_MHz": 8.94, "axial_b_MHz": {"HSE06": -11.0, "DD-PBE0": -11.1, "r²SCAN": -10.7, "PBEsol": -10.7}, "principal_values_in_HSE06_MHz": [-28.4, 4.6, 4.51], "axis_of_b_in_HSE06": "0.59 0.78 -0.20", "quadrupole_coupling_eQVzz/h_MHz": {"HSE06": 2.26, "DD-PBE0": 2.28, "r²SCAN": 2.08, "PBEsol": 2.09}, "η_in_HSE06": 0.4}, {"nucleus": "¹⁷O", "count": 1, "place_Å": "0.83 -1.31 -1.60", "from_the_nearest_atom_with_the_most_spin_Å": 2.67, "neighbours": "3 Al at 1.82 to 1.95 Å and 1 Cd at 2.23 Å", "spin_on_each_atom": {"HSE06": 0.053, "DD-PBE0": 0.051, "r²SCAN": 0.055, "PBEsol": 0.065}, "spin_in_its_sphere_in_HSE06": {"s": 0.001, "p": 0.048}, "isotropic_a_MHz": {"HSE06": -4.18, "DD-PBE0": -4.97, "r²SCAN": -5.77, "PBEsol": -3.44}, "core's_part_of_a_in_HSE06_MHz": 7.79, "axial_b_MHz": {"HSE06": -9.55, "DD-PBE0": -9.41, "r²SCAN": -9.53, "PBEsol": -10.5}, "principal_values_in_HSE06_MHz": [-23.3, 5.47, 5.26], "axis_of_b_in_HSE06": "-0.51 0.29 0.81", "quadrupole_coupling_eQVzz/h_MHz": {"HSE06": 1.83, "DD-PBE0": 1.88, "r²SCAN": 1.62, "PBEsol": 1.55}, "η_in_HSE06": 0.93}, {"nucleus": "¹⁷O", "count": 1, "place_Å": "-0.83 1.73 0.74", "from_the_nearest_atom_with_the_most_spin_Å": 2.99, "neighbours": "3 Al at 1.81 to 1.93 Å and 1 Cd at 2.06 Å", "spin_on_each_atom": {"HSE06": 0.051, "DD-PBE0": 0.05, "r²SCAN": 0.055, "PBEsol": 0.06}, "spin_in_its_sphere_in_HSE06": {"s": 0.001, "p": 0.047}, "isotropic_a_MHz": {"HSE06": -3.84, "DD-PBE0": -4.72, "r²SCAN": -5.71, "PBEsol": -2.67}, "core's_part_of_a_in_HSE06_MHz": 7.75, "axial_b_MHz": {"HSE06": -9.58, "DD-PBE0": -9.49, "r²SCAN": -9.81, "PBEsol": -10.2}, "principal_values_in_HSE06_MHz": [-23.0, 5.75, 5.71], "axis_of_b_in_HSE06": "-0.44 0.89 0.13", "quadrupole_coupling_eQVzz/h_MHz": {"HSE06": 2.12, "DD-PBE0": 2.15, "r²SCAN": 1.93, "PBEsol": 1.99}, "η_in_HSE06": 0.42}, {"nucleus": "²⁷Al", "count": 1, "place_Å": "-2.41 -1.43 -0.61", "from_the_nearest_atom_with_the_most_spin_Å": 1.89, "neighbours": "6 O at 1.84 to 1.97 Å", "spin_on_each_atom": {"HSE06": -0.004, "DD-PBE0": -0.004, "r²SCAN": -0.003, "PBEsol": -0.002}, "spin_in_its_sphere_in_HSE06": {"s": -0.001, "p": -0.002, "d": -0.001}, "isotropic_a_MHz": {"HSE06": -9.25, "DD-PBE0": -10.0, "r²SCAN": -8.3, "PBEsol": -7.03}, "axial_b_MHz": {"HSE06": 0.35, "DD-PBE0": 0.37, "r²SCAN": 0.27, "PBEsol": 0.28}, "principal_values_in_HSE06_MHz": [-9.95, -9.25, -8.55], "quadrupole_coupling_eQVzz/h_MHz": {"HSE06": -2.79, "DD-PBE0": -2.88, "r²SCAN": -2.56, "PBEsol": -2.5}, "η_in_HSE06": 0.55}], "agreement_between_methods": {"about": "Each is against HSE06. The overlap is 1 − Σ|s − s′|/Σ(|s| + |s′|) over all atoms, and is 1 where their spins are the same. The counts and the mean are over the shells above that have a principal value of 5 MHz or more in HSE06, and the mean is of the changes' sizes, in the principal value whose axis lies nearest to that of HSE06's largest.", "DD-PBE0": {"overlap_of_the_atoms'_spins": 0.97, "shells_with_the_same_sign_of_a": "8 of 8", "same_strongest_shell": true, "mean_change_in_the_largest_principal_value_percent": 6}, "r²SCAN": {"overlap_of_the_atoms'_spins": 0.94, "shells_with_the_same_sign_of_a": "8 of 8", "same_strongest_shell": true, "mean_change_in_the_largest_principal_value_percent": 9}, "PBEsol": {"overlap_of_the_atoms'_spins": 0.88, "shells_with_the_same_sign_of_a": "8 of 8", "same_strongest_shell": true, "mean_change_in_the_largest_principal_value_percent": 19}}, "host_crystal": {"space_group": "R-3c", "primitive_cell_Å": ["-4.7596 0.0000 0.0000", "2.3798 -4.1219 0.0000", "-2.3798 1.3740 4.3321"], "supercell_matrix": [[-2, -3, -1], [0, 2, -1], [3, 0, -1]], "nearest_image_Å": 12.7}, "run_times": ["a rough start in PBEsol or PBEsol+U, an HSE06 relaxation, and the couplings in HSE06 and then in the three other methods, in VASP (190 atoms): 4,091 s on 16 vCPUs (AMD EPYC)."]}